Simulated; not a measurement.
{"formula": "C7H8N4S", "space_group": "P2_1", "property": "electric field gradients and quadrupole couplings", "method": {"name": "r²SCAN+rVV10", "program": "dft", "known_error": "In our tests on 74 crystals, 83 quadrupole couplings of various elements lay typically 10% from the measured ones, and within 25% four times in five, though small ones can be far off."}, "notes": ["The gradients are for atoms at rest. Vzz is the tensor's principal value of largest size. A coupling is the size of eQVzz/h, for the isotope's tabulated quadrupole moment Q (Stone, IAEA, INDC(NDS)-0833, 2021). A site's number counts its element's sites in the structure's order.", "Our tests had no ²H, and no ¹⁴N in a molecule. Where water or a CH₃, NH₃ or NH₄ group turns, a measured coupling is an average, and can be far smaller.", "The remaining notes are on the crystal's structure and ground state.", "In a crystal of molecules, the gap in r²SCAN+rVV10 was typically 35 to 45% narrower than by G₀W₀ in our tests."], "caution": "Some of these results are doubtful; see the notes after them.", "values": {"sites": {"C1": {"Vzz_1e21_V_per_m2": -3.49, "asymmetry": 0.76}, "C2": {"Vzz_1e21_V_per_m2": 0.93, "asymmetry": 0.24}, "C3": {"Vzz_1e21_V_per_m2": -1.91, "asymmetry": 0.57}, "C4": {"Vzz_1e21_V_per_m2": -2.96, "asymmetry": 0.9}, "C5": {"Vzz_1e21_V_per_m2": 3.43, "asymmetry": 0.23}, "C6": {"Vzz_1e21_V_per_m2": 1.0, "asymmetry": 0.3}, "C7": {"Vzz_1e21_V_per_m2": -2.0, "asymmetry": 1.0}, "H1": {"Vzz_1e21_V_per_m2": 2.96, "asymmetry": 0.16, "isotope": "2H", "quadrupole_coupling_size_MHz": 0.204, "highest_NQR_line_MHz": 0.161}, "H2": {"Vzz_1e21_V_per_m2": 2.74, "asymmetry": 0.04, "isotope": "2H", "quadrupole_coupling_size_MHz": 0.189, "highest_NQR_line_MHz": 0.144}, "H3": {"Vzz_1e21_V_per_m2": 2.52, "asymmetry": 0.1, "isotope": "2H", "quadrupole_coupling_size_MHz": 0.174, "highest_NQR_line_MHz": 0.135}, "H4": {"Vzz_1e21_V_per_m2": 2.82, "asymmetry": 0.03, "isotope": "2H", "quadrupole_coupling_size_MHz": 0.195, "highest_NQR_line_MHz": 0.148}, "H5": {"Vzz_1e21_V_per_m2": 2.68, "asymmetry": 0.07, "isotope": "2H", "quadrupole_coupling_size_MHz": 0.185, "highest_NQR_line_MHz": 0.142}, "H6": {"Vzz_1e21_V_per_m2": 2.76, "asymmetry": 0.08, "isotope": "2H", "quadrupole_coupling_size_MHz": 0.191, "highest_NQR_line_MHz": 0.147}, "H7": {"Vzz_1e21_V_per_m2": 2.83, "asymmetry": 0.03, "isotope": "2H", "quadrupole_coupling_size_MHz": 0.195, "highest_NQR_line_MHz": 0.148}, "H8": {"Vzz_1e21_V_per_m2": 2.71, "asymmetry": 0.07, "isotope": "2H", "quadrupole_coupling_size_MHz": 0.187, "highest_NQR_line_MHz": 0.144}, "N1": {"Vzz_1e21_V_per_m2": -7.64, "asymmetry": 0.2, "Vzz_axis": "at 55° to its shortest bond (to C)", "isotope": "14N", "quadrupole_coupling_size_MHz": 3.78, "highest_NQR_line_MHz": 3.02}, "N2": {"Vzz_1e21_V_per_m2": -4.23, "asymmetry": 0.59, "Vzz_axis": "at 90° to the line to its nearest atom, an H", "isotope": "14N", "quadrupole_coupling_size_MHz": 2.09, "highest_NQR_line_MHz": 1.88}, "N3": {"Vzz_1e21_V_per_m2": -7.33, "asymmetry": 0.46, "Vzz_axis": "at 89° to its shortest bond (to C)", "isotope": "14N", "quadrupole_coupling_size_MHz": 3.62, "highest_NQR_line_MHz": 3.13}, "N4": {"Vzz_1e21_V_per_m2": -9.48, "asymmetry": 0.64, "Vzz_axis": "at 36° to its shortest bond (to C)", "isotope": "14N", "quadrupole_coupling_size_MHz": 4.69, "highest_NQR_line_MHz": 4.26}, "S": {"Vzz_1e21_V_per_m2": 18.8, "asymmetry": 0.89, "isotope": "33S", "quadrupole_coupling_size_MHz": 31.6, "highest_NQR_line_MHz": 17.8}}}, "structure": {"cell": {"a": 4.23, "b": 5.436, "c": 17.138, "beta": 90.97}, "sites": [["C", "2a", 0.036, 0, 0.3537], ["C", "2a", 0.2195, 0.3672, 0.9477], ["C", "2a", 0.2678, 0.3618, 0.7427], ["C", "2a", 0.2757, 0.135, 0.621], ["C", "2a", 0.3597, 0.509, 0.8802], ["C", "2a", 0.3817, 0.1619, 0.6991], ["C", "2a", 0.4112, 0.5369, 0.249], ["H", "2a", 0.027, 0.8161, 0.4565], ["H", "2a", -0.0083, 0.2899, 0.9297], ["H", "2a", 0.207, 0.1249, 0.3804], ["H", "2a", 0.1876, 0.4864, 0.9981], ["H", "2a", 0.2039, 0.6562, 0.8596], ["H", "2a", 0.2706, 0.3733, 0.2581], ["H", "2a", 0.3751, 0.2158, 0.9647], ["H", "2a", 0.413, 0.0922, 0.1039], ["N", "2a", 0.057, 0.533, 0.7186], ["N", "2a", 0.0636, 0.3155, 0.5994], ["N", "2a", 0.4068, 0.3485, 0.8137], ["N", "2a", 0.398, 0.6498, 0.1805], ["S", "2a", 0.3878, 0.9169, 0.5581]], "relaxed_in": "r²SCAN+rVV10", "starting_structure": "a measured one from the Crystallography Open Database"}, "ground_state": {"method": "r²SCAN+rVV10", "program": "dft", "energy_above_hull_meV_per_atom": 191, "magnetic_order": "none"}, "notes_on_the_results": {"notes": ["By Löwdin's projections, N1's p orbital along the axis of Vzz holds 1.58 electrons, and the two across it 1.18 each on average; N3's p orbital along the axis of Vzz holds 1.49 electrons, and the two across it 1.13 each on average; N4's p orbital along the axis of Vzz holds 1.55 electrons, and the two across it 1.11 each on average. These counts move charge from anions to cations, so they compare only between sites with like neighbours, and to about 0.03 electron. In our tests such counts followed large changes of a gradient, but not always those of about 10%.", "Where the asymmetry is near 1, Vzz's sign and axis say little.", "The remaining notes are on the crystal's structure and ground state.", "Its volume ends 6% smaller than in the measured structure from which it began. The calculation leaves out thermal and zero-point expansion."]}, "run_times": {"this_property": ["r²SCAN+rVV10 single point with electric field gradients (40 atoms, 112 k-points): 16 s on 16 vCPUs (AMD EPYC).", "r²SCAN+rVV10 single point (40 atoms, 112 k-points): 60 s on 16 vCPUs (Intel Xeon).", "Together these used 20 vCPU-minutes."]}}